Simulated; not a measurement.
{"formula": "FeRuAlSi", "space_group": "F-43m", "property": "altermagnetism and spin splitting", "method": {"name": "r²SCAN", "program": "dft", "known_error": "Its classing of a given order agreed with a second analysis for all 137 antiferromagnets in our tests, so it is as sure as the calculated order and structure."}, "notes": ["In the calculated order, spins are opposed in half of the Fe–Fe pairs at 4.06 Å and in all at 5.74 Å. The real crystal's pattern can be another.", "The remaining notes are on the crystal's structure and ground state.", "r²SCAN puts the magnetic metals Cr, Fe and Co too low in energy beside many of their compounds, so one that has been made can seem unstable, most of all where that element is among its competing phases."], "caution": "The crystal's structure or ground state is in some doubt; see the notes after the results.", "values": {"is_altermagnet": false, "largest_spin_moment_within_a_sphere_μB": 0.53}, "structure": {"cell": {"a": 5.736}, "sites": [["Fe", "4a", 0, 0, 0], ["Ru", "4b", 0.5, 0.5, 0.5], ["Al", "4c", 0.25, 0.25, 0.25], ["Si", "4d", 0.75, 0.75, 0.75]], "relaxed_in": "r²SCAN", "starting_structure": "a calculated one from the Alexandria database"}, "ground_state": {"method": "r²SCAN", "program": "dft", "energy_above_hull_meV_per_atom": 99, "magnetic_order": "antiferromagnetic", "kind_of_order_is_decided_in_this_method": false}, "notes_on_the_results": {"notes": ["It isn't an altermagnet, since a translation takes one spin's atoms to the other's, which makes the two spins' bands the same at every k-point. None of the orders that were searched is one.", "The remaining notes are on the crystal's structure and ground state.", "The magnetic order is undecided, since the lowest states are too close to rank with confidence. DFT often gives a metal weak moments that the real one lacks, so this one's may not be real."]}}